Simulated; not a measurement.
{"subject": "A step of wet etching: the Si–N bond of Si(SiH₃)₂(NH₂)–NHSiH₃, attacked in water by HF with H₃O⁺, with 3 further water molecules", "context": "The cluster is a free molecule that stands for one site of silicon-rich nitride, with no lattice to hold it. The etchant is met in acidified HF. Clusters and etchants are crossed systematically, so this needn't be a workable etch, and one step's rate isn't a film's etch rate.", "cluster_smiles": "N[Si:1]([SiH3])([SiH3])[NH:2][SiH3]", "etchant_smiles": "[FH:3].[OH3+]", "numbered_atoms": "1 is the centre, 2 leaves it, and 3 or an atom like it attacks. Protons on N, O, S and halogens are free to move, so the names are of the starting forms.", "total_charge": 1, "method": {"search": "A learned potential (OrbMol-v2), with a correction for the solvent that we fitted to DFT, searched at random for the complexes, intermediates and saddles, with protons passing directly or by way of the other molecules. It kept only paths on which the named etchant breaks the named bond, though a water may bind the centre too, and which leave the cluster's other bonds whole. So an attack by another of the molecules, on another bond or on a capping group may be faster. Most of that search ran on a quicker network that we taught to copy the potential, which then refined the lowest. All structures are closed shells, so no path by way of radicals, or of the solid's own electrons and holes, was searched.", "structures_and_vibrations": "B3LYP-D4 in PySCF, in a C-PCM continuum of water with SMD's radii (but at least 2 Å for metals), then converged the lowest candidates, followed each saddle downhill to both its ends by relaxations in short steps, and gave the vibrations, by differences of its forces. Its basis is def2-SVP on H to F, and def2-TZVP on heavier atoms without the main groups' f functions, with diffuse functions on N, chalcogens and halogens. Every structure, vibration and energy here is from DFT or beyond. ", "energies": "Final energies are single points by PySCF, in the def2-TZVPD basis with density fitting, in SMD's continuum of water at 25 °C, with SMD18's radii for Br and I and at least 2 Å for each metal. Elements past Kr have def2's scalar-relativistic core potentials, and there is no other relativity, no spin–orbit coupling and no counterpoise correction. The second continuum is C-PCM, with 1.2 times the van der Waals radii (1.32 Å for H, and at least 2.4 Å for metals) and no surface tensions. The values in a vacuum are on the same structures. There most ions with two or more negative charges don't bind their last electrons, which only the basis holds in. CCSD(T) is a composite estimate of its basis limit in a vacuum, with ωB97M-V's solvation energy added: Hartree–Fock in quadruple zeta, MP2's correlation extrapolated from triple and quadruple zeta (both by PySCF), and Psi4's DLPNO-CCSD(T) less its local MP2 in triple zeta, with its normal cut-offs, but for a tight one on pairs and looser ones on triples. The bases are jun-cc-pV(n+d)Z for H, B to F and Al to Cl, cc-pwCVnZ for the d block, and aug-cc-pwCVnZ less its highest diffuse shell for the heavier p block, with core potentials from Cu on. The d block's outer cores and the heavier p block's d shells are correlated, and other cores are frozen. On 14 small reactions of ours, the local approximation was 0.014 eV (0.6% of their mean size) from canonical CCSD(T) on average, and at most 0.04 eV (3%), and bound every complex a little too weakly.", "charges_and_bond_orders": "Charges, Wiberg's bond orders (both in intrinsic atomic orbitals) and frontier levels are ωB97M-V's in SMD. Atoms are numbered by their lines in that point's own structure, and angles are in degrees.", "free_energies": "A free energy adds to each method's energy the zero-point and thermal terms of a rigid rotor and harmonic oscillator, with Grimme's free-rotor entropy for soft modes, at 1 mol/L. Each state is the lowest arrangement that was found for it, with no symmetry number or entropy of conformers, so values are for one bond. Changes of conformer and of hydrogen bonds, the moves of protons away from an intermediate's centre or within the reactants' and products' complexes, and a metal's uptake of water are all taken to be fast.", "barriers_and_rates": "The barrier is the largest rise in free energy along the path, from the separate reactants, their complex, or any intermediate that is reached before that rise's top. B3LYP-D4, with estimated thermal terms, judges which minima off the path are so reached. But where such a minimum seemed deep enough to raise the barrier, and its way in lay within about 30 kJ/mol of that top, ωB97M-V at 25 °C settles it for all methods. Every method's barrier is along the path that is lowest by ωB97M-V, which needn't be its own lowest. Rates are Eyring's, with no tunnelling or recrossing. The continuum is that of pure water at 25 °C at every temperature, which is a rough stand-in for a hot or concentrated bath, and its own entropy is counted in the energy. Bringing molecules together costs a gas's entropy here, so a barrier from the separate reactants probably grows too fast with temperature, by roughly 15 kJ/mol in 100 K, and these rates give no reliable activation energy."}, "known_errors": "These calculations missed their check against measurements, in every method. On 31 measured rates of molecules in water, ωB97M-V's barriers are 13 kJ/mol (17%) off on average, which is over a hundredfold in rate. It orders 49 of 53 clearly different pairs of molecules' rates rightly, but its differences are about as far off as the measured ones are large. Against 19 etch rates of Si, Ge and their compounds, each taken as one site's barrier, it's 27 kJ/mol (30%) off, and orders only 16 of 21 clear pairs rightly, so it doesn't predict selectivities. Its 22 activation energies are 30 kJ/mol (51%) too low on average. No molecule tested an oxidation, fluoride's attack on Si, or any bond of Si or Ge but Si–O, and nothing tested HfO₂, ZrO₂, a low-k film or any III–V compound but AlN. For Si–N bonds, ωB97M-V's barriers are 38 kJ/mol (40%) too low on average against six etch rates of silicon nitride, and they wrongly make it faster than silica in dilute HF. In our own tests, three new searches in place of the one, with an earlier and less thorough way of following them up, moved 102 barriers by 4 kJ/mol (6%) on average, 13 of them by over 10, and by at most 26. Converging and vibrating the structures again in a triple-zeta basis on every atom moved 21 smaller cases' barriers by 1.2 kJ/mol (1.4%) on average, and by at most 4. The forces leave out the grid's response. Adding it, on a finer grid, moved 34 structures' free energies by 0.3 kJ/mol on average (0.4% of a typical barrier), and by at most 3.", "separate_reactants": {"about": "The zero of every level is the cluster alone at 1 mol/L, and the etchant together with its waters at 1 mol/L, each in the continuum. That leaves out the coming together of HF and H₃O⁺ from a dilute bath, whose free energy is +21 kJ/mol by ωB97M-V at 1 mol/L, from three waters round each.", "cluster": {"centre": "Si2", "centre's_charge": 0.91, "centre's_neighbours": [{"atoms": "Si2–N5", "group": "NH(Si), which leaves", "length_ang": 1.744, "bond_order": 0.79, "charge": -1.18, "hydrogen_bonds_accepted": 0}, {"atoms": "Si2–N1", "group": "NH₂", "length_ang": 1.729, "bond_order": 0.86, "charge": -1.03, "hydrogen_bonds_accepted": 0, "angle_from_the_leaving_atom": 118}, {"atoms": "Si2–Si3", "group": "SiH₃", "length_ang": 2.348, "bond_order": 0.95, "charge": 0.35, "angle_from_the_leaving_atom": 107}, {"atoms": "Si2–Si4", "group": "SiH₃", "length_ang": 2.35, "bond_order": 0.95, "charge": 0.34, "angle_from_the_leaving_atom": 109}], "highest_filled_eV": -9.337, "lowest_empty_eV": 0.945}, "etchant_with_its_waters": {"molecules": "HF + H₃O⁺ + 3 H₂O", "highest_filled_eV": -12.274, "imaginary_modes_counted_as_real_per_cm": ["30i"]}}, "mechanism": "associative: the centre takes a new group, and the bond breaks afterwards", "lowest_path_found": [{"point": "the reactants' complex", "molecules": "Si₄H₁₃N₂⁺ + HF + 4 H₂O", "free_energy_at_25_C_kJ_per_mol": {"ωB97M-V": -25.5, "PBE0-D3(BJ)": -25.7, "r²SCAN-D4": -20.7, "LC-ωPBE-D3(BJ)": -25.3, "ωB97M-V in C-PCM": -32.6}, "energy_without_thermal_terms_by_ωB97M-V_kJ_per_mol": -93.1, "centre": "Si2", "centre's_charge": 0.85, "centre's_neighbours": [{"atoms": "Si2–N5", "group": "NH(Si), which leaves", "length_ang": 1.709, "bond_order": 0.91, "charge": -1.16, "hydrogen_bonds_accepted": 0}, {"atoms": "Si2–N1", "group": "NH₃", "length_ang": 1.864, "bond_order": 0.6, "charge": -0.78, "hydrogen_bonds_accepted": 0, "angle_from_the_leaving_atom": 107}, {"atoms": "Si2–Si3", "group": "SiH₃", "length_ang": 2.349, "bond_order": 0.96, "charge": 0.39, "angle_from_the_leaving_atom": 112}, {"atoms": "Si2–Si4", "group": "SiH₃", "length_ang": 2.351, "bond_order": 0.97, "charge": 0.39, "angle_from_the_leaving_atom": 113}]}, {"point": "saddle 1", "what": "Between the two ends of its descents, Si2–F7 forms, H24 moves from F7 to O9 and H28 moves from O9 to O8.", "unstable_mode_per_cm": "141i", "that_mode_mostly_changes": ["Si2–F7", "O9–H24", "F7–H24"], "free_energy_at_25_C_kJ_per_mol": {"ωB97M-V": -15.7, "PBE0-D3(BJ)": -6.9, "r²SCAN-D4": -9.8, "LC-ωPBE-D3(BJ)": -14.5, "ωB97M-V in C-PCM": -17.6}, "energy_without_thermal_terms_by_ωB97M-V_kJ_per_mol": -81.3, "centre": "Si2", "centre's_charge": 0.9, "centre's_neighbours": [{"atoms": "Si2–N5", "group": "NH(Si), which leaves", "length_ang": 1.722, "bond_order": 0.84, "charge": -1.16, "hydrogen_bonds_accepted": 0}, {"atoms": "Si2–N1", "group": "NH₃", "length_ang": 1.905, "bond_order": 0.56, "charge": -0.76, "hydrogen_bonds_accepted": 0, "angle_from_the_leaving_atom": 97}, {"atoms": "Si2–Si3", "group": "SiH₃", "length_ang": 2.354, "bond_order": 0.94, "charge": 0.36, "angle_from_the_leaving_atom": 119}, {"atoms": "Si2–Si4", "group": "SiH₃", "length_ang": 2.346, "bond_order": 0.96, "charge": 0.4, "angle_from_the_leaving_atom": 116}, {"atoms": "Si2–F7", "group": "F", "length_ang": 2.406, "bond_order": 0.12, "charge": -0.58, "hydrogen_bonds_accepted": 1, "angle_from_the_leaving_atom": 84}], "other_changing_bonds": [{"atoms": "F7–H24", "length_ang": 1.144, "bond_order": 0.4}, {"atoms": "O8–H28", "length_ang": 1.567, "bond_order": 0.17}, {"atoms": "O9–H24", "length_ang": 1.202, "bond_order": 0.42}]}, {"point": "intermediate 1", "what": "an adduct", "molecules": "Si₄H₁₃N₂F + H₃O⁺ + 3 H₂O", "free_energy_at_25_C_kJ_per_mol": {"ωB97M-V": -45.5, "PBE0-D3(BJ)": -39.8, "r²SCAN-D4": -42.9, "LC-ωPBE-D3(BJ)": -44.0, "ωB97M-V in C-PCM": -43.9}, "energy_without_thermal_terms_by_ωB97M-V_kJ_per_mol": -124.1, "centre": "Si2", "centre's_charge": 0.97, "centre's_neighbours": [{"atoms": "Si2–N5", "group": "NH(Si), which leaves", "length_ang": 1.762, "bond_order": 0.76, "charge": -1.14, "hydrogen_bonds_accepted": 1}, {"atoms": "Si2–N1", "group": "NH₃", "length_ang": 2.069, "bond_order": 0.41, "charge": -0.77, "hydrogen_bonds_accepted": 0, "angle_from_the_leaving_atom": 89}, {"atoms": "Si2–Si3", "group": "SiH₃", "length_ang": 2.361, "bond_order": 0.93, "charge": 0.34, "angle_from_the_leaving_atom": 121}, {"atoms": "Si2–Si4", "group": "SiH₃", "length_ang": 2.357, "bond_order": 0.93, "charge": 0.35, "angle_from_the_leaving_atom": 120}, {"atoms": "Si2–F7", "group": "F", "length_ang": 1.793, "bond_order": 0.4, "charge": -0.61, "hydrogen_bonds_accepted": 1, "angle_from_the_leaving_atom": 90}]}, {"point": "saddle 2", "what": "Between the two ends of its descents, H28 moves from O9 to N5.", "unstable_mode_per_cm": "935i", "that_mode_mostly_changes": ["N5–H28", "O9–H28"], "free_energy_at_25_C_kJ_per_mol": {"ωB97M-V": -41.4, "PBE0-D3(BJ)": -39.1, "r²SCAN-D4": -41.6, "LC-ωPBE-D3(BJ)": -42.6, "ωB97M-V in C-PCM": -43.2}, "energy_without_thermal_terms_by_ωB97M-V_kJ_per_mol": -115.1, "centre": "Si2", "centre's_charge": 0.94, "centre's_neighbours": [{"atoms": "Si2–N5", "group": "NH(Si), which leaves", "length_ang": 1.819, "bond_order": 0.69, "charge": -1.03, "hydrogen_bonds_accepted": 1}, {"atoms": "Si2–N1", "group": "NH₃", "length_ang": 2.048, "bond_order": 0.44, "charge": -0.77, "hydrogen_bonds_accepted": 0, "angle_from_the_leaving_atom": 87}, {"atoms": "Si2–Si3", "group": "SiH₃", "length_ang": 2.359, "bond_order": 0.94, "charge": 0.35, "angle_from_the_leaving_atom": 122}, {"atoms": "Si2–Si4", "group": "SiH₃", "length_ang": 2.351, "bond_order": 0.95, "charge": 0.37, "angle_from_the_leaving_atom": 118}, {"atoms": "Si2–F7", "group": "F", "length_ang": 1.784, "bond_order": 0.41, "charge": -0.62, "hydrogen_bonds_accepted": 1, "angle_from_the_leaving_atom": 88}], "other_changing_bonds": [{"atoms": "N5–H28", "length_ang": 1.319, "bond_order": 0.4}, {"atoms": "O9–H28", "length_ang": 1.201, "bond_order": 0.43}]}, {"point": "intermediate 2", "what": "an adduct", "molecules": "Si₄H₁₄N₂F⁺ + 4 H₂O", "free_energy_at_25_C_kJ_per_mol": {"ωB97M-V": -59.2, "PBE0-D3(BJ)": -50.1, "r²SCAN-D4": -46.5, "LC-ωPBE-D3(BJ)": -56.9, "ωB97M-V in C-PCM": -66.1}, "energy_without_thermal_terms_by_ωB97M-V_kJ_per_mol": -137.5, "centre": "Si2", "centre's_charge": 0.96, "centre's_neighbours": [{"atoms": "Si2–N5", "group": "NH₂(Si), which leaves", "length_ang": 2.09, "bond_order": 0.4, "charge": -0.96, "hydrogen_bonds_accepted": 0}, {"atoms": "Si2–N1", "group": "NH₃", "length_ang": 1.867, "bond_order": 0.62, "charge": -0.76, "hydrogen_bonds_accepted": 0, "angle_from_the_leaving_atom": 86}, {"atoms": "Si2–Si3", "group": "SiH₃", "length_ang": 2.35, "bond_order": 0.95, "charge": 0.37, "angle_from_the_leaving_atom": 93}, {"atoms": "Si2–Si4", "group": "SiH₃", "length_ang": 2.352, "bond_order": 0.95, "charge": 0.37, "angle_from_the_leaving_atom": 91}, {"atoms": "Si2–F7", "group": "F", "length_ang": 1.736, "bond_order": 0.46, "charge": -0.65, "hydrogen_bonds_accepted": 0, "angle_from_the_leaving_atom": 174}]}, {"point": "held point 1", "what": "No clearly lower saddle was found for this part, in which Si2–N5 breaks. So B3LYP-D4 held that bond at a series of lengths, and relaxed each structure from its neighbour, starting from an arrangement that the learned potential had searched for. This is that scan's highest point.", "scan's_lengths_ang": [2.09, 2.1, 2.25, 2.41, 2.57, 2.73, 2.89, 3.05, 3.21, 3.38, 3.54], "scan's_B3LYP-D4_energies_above_a_minimum_with_the_bond_whole_kJ_per_mol": [0.0, 0.0, 2.5, 7.0, 11.3, 15.2, 18.9, 22.7, 26.2, 29.3, 31.9], "free_energy_at_25_C_kJ_per_mol": {"ωB97M-V": -38.0, "PBE0-D3(BJ)": -26.7, "r²SCAN-D4": -26.7, "LC-ωPBE-D3(BJ)": -30.9, "ωB97M-V in C-PCM": -47.0}, "energy_without_thermal_terms_by_ωB97M-V_kJ_per_mol": -103.1, "centre": "Si2", "centre's_charge": 1.0, "centre's_neighbours": [{"atoms": "Si2–N5", "group": "NH₂(Si), which leaves", "length_ang": 3.536, "bond_order": 0, "charge": -1.05, "hydrogen_bonds_accepted": 0}, {"atoms": "Si2–N1", "group": "NH₃", "length_ang": 1.836, "bond_order": 0.66, "charge": -0.79, "hydrogen_bonds_accepted": 0, "angle_from_the_leaving_atom": 76}, {"atoms": "Si2–Si3", "group": "SiH₃", "length_ang": 2.357, "bond_order": 0.96, "charge": 0.39, "angle_from_the_leaving_atom": 78}, {"atoms": "Si2–Si4", "group": "SiH₃", "length_ang": 2.359, "bond_order": 0.96, "charge": 0.39, "angle_from_the_leaving_atom": 76}, {"atoms": "Si2–F7", "group": "F", "length_ang": 1.639, "bond_order": 0.62, "charge": -0.58, "hydrogen_bonds_accepted": 0, "angle_from_the_leaving_atom": 176}]}, {"point": "the products' complex", "molecules": "Si₃H₁₀NOF + SiH₆N⁺ + 3 H₂O", "free_energy_at_25_C_kJ_per_mol": {"ωB97M-V": -96.0, "PBE0-D3(BJ)": -87.0, "r²SCAN-D4": -90.4, "LC-ωPBE-D3(BJ)": -91.8, "ωB97M-V in C-PCM": -103.4}, "energy_without_thermal_terms_by_ωB97M-V_kJ_per_mol": -174.3, "centre": "Si2", "centre's_charge": 1.07, "centre's_neighbours": [{"atoms": "Si2–N5", "group": "NH₃(Si), which leaves", "length_ang": 3.892, "bond_order": 0, "charge": -0.79, "hydrogen_bonds_accepted": 0}, {"atoms": "Si2–N1", "group": "NH₃", "length_ang": 2.045, "bond_order": 0.42, "charge": -0.77, "hydrogen_bonds_accepted": 0}, {"atoms": "Si2–Si3", "group": "SiH₃", "length_ang": 2.358, "bond_order": 0.92, "charge": 0.32}, {"atoms": "Si2–Si4", "group": "SiH₃", "length_ang": 2.356, "bond_order": 0.93, "charge": 0.33}, {"atoms": "Si2–F7", "group": "F", "length_ang": 1.747, "bond_order": 0.46, "charge": -0.65, "hydrogen_bonds_accepted": 0}, {"atoms": "Si2–O9", "group": "OH", "length_ang": 1.71, "bond_order": 0.66, "charge": -0.84, "hydrogen_bonds_accepted": 2}]}], "net_reaction": {"about": "That bond's reaction with the neutral reagent, between separate molecules in the continuum with no explicit water, each at 1 mol/L but for water, which is pure. Against eight measured equilibria, ωB97M-V's net reactions are 28 kJ/mol (109%) too favourable for the four in which HF replaces a borate's OH, and 6 (47%) off on average for the rest. Against the NBS tables (Wagman et al., J. Phys. Chem. Ref. Data 11, Suppl. 2, 1982), ωB97M-V in SMD hydrates a lone HF 14 kJ/mol (43%) too weakly, and a water 4 kJ/mol (16%) too strongly, which by itself makes the side with HF too high.", "smiles": "F + N[Si]([SiH3])([SiH3])N[SiH3] >> N[SiH3] + N[Si](F)([SiH3])[SiH3]", "free_energy_at_25_C_kJ_per_mol": {"ωB97M-V": -75.0, "PBE0-D3(BJ)": -68.1, "r²SCAN-D4": -78.8, "LC-ωPBE-D3(BJ)": -68.0, "CCSD(T)": -71.4, "ωB97M-V in C-PCM": -76.7}, "energy_without_thermal_terms_by_ωB97M-V_kJ_per_mol": -66.9}, "other_saddles_or_held_points": {"about": "These are the structures' own B3LYP-D4 energies, with no thermal terms, above the reactants' complex. None is on the paths above.", "list": [{"between": ["the products' complex", "an adduct"], "is_a_saddle": true, "energy_kJ_per_mol": 7.5, "changing_bonds_ang": ["Si–N 2.57"]}, {"between": ["intermediate 2", "an adduct"], "is_a_saddle": true, "energy_kJ_per_mol": 9.0, "changing_bonds_ang": ["Si–O 2.41"]}, {"between": ["an adduct", "an adduct"], "is_a_saddle": true, "energy_kJ_per_mol": 10.5, "changing_bonds_ang": ["O–H 1.17", "O–H 1.24"]}, {"between": ["an adduct", "an adduct"], "is_a_saddle": true, "energy_kJ_per_mol": 34.8, "changing_bonds_ang": ["Si–O 1.91", "F–H 1.45", "O–H 1.04", "O–H 1.22", "O–H 1.21"]}, {"between": ["an adduct", "an adduct"], "is_a_saddle": true, "energy_kJ_per_mol": 47.9, "changing_bonds_ang": ["Si–F 2.31", "F–H 1.24", "O–H 1.48", "O–H 1.05", "O–H 1.12"]}]}, "starts_in_the_search": 10015, "doubts": ["Some of these results are doubtful; see the notes after them."], "series": ["Si–NHSiH₃, with NH₂ or SiH₃ on the centre, in which what changes is the number of SiH₃ groups on the centre", "Si(SiH₃)₂(NH₂)–NHSiH₃ with each etchant"], "structures_ang": {"the separate cluster": ["N -0.532 1.493 1.473", "Si 0.172 0.334 0.401", "Si 2.410 0.087 1.067", "Si 0.047 1.306 -1.734", "N -0.522 -1.265 0.351", "Si -1.806 -1.886 -0.625", "H -1.453 1.881 1.271", "H -0.401 1.407 2.481", "H 3.145 -0.797 0.121", "H 2.504 -0.526 2.422", "H 3.114 1.398 1.110", "H 0.355 0.331 -2.816", "H -1.292 1.896 -2.008", "H 1.046 2.408 -1.817", "H -0.209 -1.891 1.097", "H -1.427 -3.164 -1.283", "H -2.103 -0.870 -1.664", "H -3.049 -2.144 0.152"], "the reactants' complex": ["N -1.205 -0.436 -1.170", "Si 0.421 -1.277 -0.817", "Si -0.161 -3.366 0.084", "Si 1.523 -1.366 -2.891", "N 1.234 -0.302 0.327", "Si 2.466 0.901 0.114", "F 0.335 2.474 2.523", "O -0.106 -0.189 3.014", "O -2.309 -0.055 1.417", "O -0.707 2.346 -1.700", "O -1.468 2.502 0.943", "H -1.060 0.541 -1.504", "H -1.784 -0.921 -1.868", "H 1.066 -4.197 0.176", "H -0.738 -3.187 1.441", "H -1.153 -4.046 -0.789", "H 1.699 -0.004 -3.455", "H 2.846 -2.016 -2.719", "H 0.689 -2.176 -3.817", "H 0.874 -0.378 1.288", "H 3.331 0.477 -1.015", "H 3.262 0.998 1.360", "H 1.927 2.246 -0.216", "H -0.422 2.511 1.812", "H 0.113 0.766 3.062", "H -0.020 -0.531 3.917", "H -1.616 -0.230 2.100", "H -3.159 -0.308 1.808", "H -1.765 -0.361 -0.292", "H -1.253 2.844 -2.329", "H 0.208 2.613 -1.888", "H -1.903 1.623 1.080", "H -1.165 2.502 0.003"], "saddle 1": ["N 0.970 2.571 0.183", "Si 0.237 0.990 0.953", "Si 2.076 -0.456 0.686", "Si -0.247 1.684 3.140", "N -1.104 0.831 -0.115", "Si -2.665 0.110 0.094", "F -0.657 -0.990 1.987", "O -0.533 -3.045 -1.550", "O -0.611 -3.133 1.034", "O 1.556 1.430 -2.392", "O -0.140 -0.737 -2.930", "H 1.244 2.376 -0.802", "H 1.811 2.911 0.666", "H 2.463 -1.047 1.993", "H 1.735 -1.552 -0.254", "H 3.253 0.277 0.144", "H -1.684 1.493 3.455", "H 0.575 0.916 4.109", "H 0.078 3.129 3.300", "H -0.908 1.106 -1.080", "H -3.211 0.433 1.432", "H -2.696 -1.363 -0.084", "H -3.549 0.697 -0.946", "H -0.627 -2.035 1.523", "H -1.385 -3.343 -1.904", "H -0.357 -2.175 -1.993", "H 0.191 -3.601 1.318", "H -0.570 -3.070 0.017", "H 0.301 3.350 0.166", "H 1.405 2.038 -3.134", "H 2.494 1.186 -2.465", "H 0.485 -0.009 -2.706", "H 0.071 -0.972 -3.846"], "intermediate 1": ["N 1.691 2.446 1.288", "Si 0.639 0.666 1.386", "Si 2.557 -0.528 0.699", "Si 0.237 0.939 3.692", "N -0.496 1.325 0.210", "Si -2.143 0.769 0.019", "F -0.307 -0.855 1.431", "O 0.785 0.510 -2.212", "O -0.479 -2.917 -0.303", "O -2.538 -1.471 -3.581", "O -0.167 -1.833 -2.598", "H 2.025 2.656 0.340", "H 2.522 2.438 1.889", "H 3.149 -1.216 1.882", "H 2.223 -1.575 -0.301", "H 3.615 0.346 0.121", "H 0.882 2.149 4.276", "H -1.229 1.047 3.936", "H 0.729 -0.245 4.448", "H -0.410 2.326 0.024", "H -2.837 1.807 -0.784", "H -2.862 0.616 1.308", "H -2.212 -0.515 -0.714", "H -0.408 -2.199 0.366", "H 0.320 0.858 -1.407", "H 0.557 1.122 -2.929", "H 0.238 -3.536 -0.094", "H -0.270 -2.277 -1.674", "H 1.135 3.256 1.584", "H -3.147 -1.244 -2.859", "H -2.922 -2.260 -3.997", "H 0.223 -0.889 -2.457", "H -1.101 -1.718 -2.988"], "saddle 2": ["N -0.889 2.253 0.282", "Si 0.203 0.912 -0.815", "Si -1.764 -0.288 -1.321", "Si 1.006 2.567 -2.281", "N 1.161 0.585 0.695", "Si 2.817 -0.083 0.579", "F 1.182 -0.333 -1.636", "O -2.409 0.498 2.229", "O -0.156 -0.950 2.198", "O 0.869 -3.054 -1.385", "O -0.228 -3.326 1.100", "H -0.329 2.991 0.723", "H -1.579 2.735 -0.303", "H -1.969 -1.419 -0.379", "H -1.673 -0.843 -2.697", "H -2.965 0.588 -1.248", "H 0.747 2.157 -3.687", "H 0.372 3.894 -2.055", "H 2.476 2.716 -2.110", "H 1.184 1.406 1.311", "H 3.604 0.585 -0.477", "H 2.740 -1.540 0.358", "H 3.432 0.188 1.900", "H -2.652 0.847 3.101", "H 0.133 -3.247 0.179", "H -3.227 0.112 1.876", "H -1.422 1.789 1.037", "H 0.475 -0.242 1.460", "H -1.059 -0.533 2.253", "H 0.287 -3.344 -2.105", "H 1.011 -2.099 -1.544", "H -1.133 -3.657 0.990", "H -0.244 -1.864 1.773"], "intermediate 2": ["N -0.716 -0.031 1.583", "Si 0.784 -1.004 1.046", "Si 2.797 -0.265 2.009", "Si 0.415 -2.774 -0.459", "N 0.919 0.366 -0.526", "Si 2.316 0.179 -1.638", "F 0.512 -2.082 2.379", "O -1.638 0.213 -1.857", "O -0.285 2.697 0.879", "O -3.020 -1.039 0.148", "O -1.782 2.916 -1.388", "H -1.579 -0.358 1.100", "H -0.886 -0.169 2.586", "H 2.476 0.335 3.332", "H 3.505 0.752 1.188", "H 3.702 -1.422 2.225", "H 1.338 -3.895 -0.147", "H -0.983 -3.251 -0.279", "H 0.599 -2.386 -1.882", "H 0.032 0.303 -1.068", "H 3.094 -0.994 -1.179", "H 1.794 -0.048 -3.001", "H 3.133 1.406 -1.565", "H 0.908 1.316 -0.126", "H -2.213 -0.293 -1.235", "H -1.769 -0.183 -2.731", "H -0.878 2.890 0.108", "H -0.417 3.419 1.510", "H -0.642 0.997 1.417", "H -3.077 -2.008 0.128", "H -3.915 -0.731 0.362", "H -2.707 3.188 -1.292", "H -1.816 1.957 -1.623"], "held point 1": ["N -0.750 -0.151 1.674", "Si 0.662 -1.319 1.566", "Si 2.656 -0.179 2.095", "Si 0.416 -2.778 -0.271", "N 1.094 0.794 -1.236", "Si 2.529 0.090 -1.842", "F 0.352 -2.262 2.870", "O -1.839 0.327 -2.048", "O -0.245 2.493 1.003", "O -2.952 -1.032 0.089", "O -1.789 2.926 -1.193", "H -1.585 -0.466 1.126", "H -1.066 -0.064 2.651", "H 2.494 0.359 3.470", "H 2.936 0.924 1.151", "H 3.757 -1.173 2.071", "H 1.566 -3.714 -0.231", "H -0.847 -3.527 -0.045", "H 0.361 -2.077 -1.570", "H 0.166 0.580 -1.599", "H 3.028 -1.051 -1.014", "H 2.276 -0.446 -3.203", "H 3.627 1.090 -1.880", "H 1.082 1.557 -0.565", "H -2.286 -0.215 -1.358", "H -2.299 0.128 -2.877", "H -0.843 2.727 0.246", "H -0.510 3.074 1.732", "H -0.530 0.838 1.364", "H -3.068 -1.994 0.025", "H -3.818 -0.690 0.363", "H -2.693 3.226 -1.018", "H -1.883 2.005 -1.544"], "the products' complex": ["N -0.720 1.327 -0.795", "Si -1.054 -0.435 -1.778", "Si -3.074 -0.772 -0.607", "Si -0.955 0.624 -3.880", "N 0.207 -1.377 1.782", "Si 1.751 -1.902 2.603", "F -1.220 -1.988 -2.561", "O 2.053 2.182 1.776", "O 0.398 -0.939 -1.027", "O -0.440 1.264 2.235", "O 2.615 0.614 -0.396", "H 0.181 1.746 -1.049", "H 2.277 1.634 0.981", "H -2.867 -1.838 0.415", "H -4.150 -1.232 -1.524", "H -3.563 0.441 0.106", "H -2.192 0.335 -4.657", "H -0.798 2.104 -3.810", "H 0.196 0.080 -4.654", "H -0.105 -0.415 2.089", "H 2.735 -0.847 2.311", "H 1.429 -2.004 4.039", "H 2.110 -3.202 2.006", "H 1.857 0.032 -0.630", "H 0.451 1.698 2.162", "H 2.111 3.101 1.476", "H -0.576 -2.021 1.954", "H 0.696 -1.804 -1.351", "H -1.436 2.022 -1.029", "H -0.853 1.612 3.039", "H -0.721 1.250 0.233", "H 0.312 -1.299 0.744", "H 3.347 0.009 -0.203"]}, "notes_on_the_results": {"doubts": ["The highest point of the climb is held point 1, and no saddle, so the barrier is only a rough one."]}, "run_times": ["search by a learned potential (OrbMol-v2) plus a model of solvation (33 atoms): 1,023 s on 32 vCPUs (AMD EPYC).", "convergence of saddles, with the descents to their ends, by B3LYP-D4 in C-PCM water, in PySCF, 8 runs (33 atoms): 518 to 1,935 s each on 16 vCPUs (AMD EPYC, Intel Xeon).", "relaxation of the lowest candidates by B3LYP-D4 in C-PCM water, in PySCF, 5 runs (33 atoms): 105 to 595 s each on 16 vCPUs (AMD EPYC, Intel Xeon).", "vibrations by B3LYP-D4 in C-PCM water, in PySCF, 8 runs (33 atoms): 776 to 1,021 s each on 32 vCPUs (AMD EPYC, Intel Xeon).", "def2-TZVPD single points in PySCF, in four functionals in SMD water, and in ωB97M-V also in C-PCM and a vacuum, 10 runs (33 atoms): 655 to 954 s each on 8 vCPUs (AMD EPYC, Intel Xeon).", "search by a learned potential (OrbMol-v2) plus a model of solvation, 5 runs (13 to 33 atoms): 28 to 1,008 s each on 16 vCPUs (AMD EPYC, Intel Xeon).", "relaxed scan of a bond by B3LYP-D4 in C-PCM water, in PySCF (33 atoms): 2,017 s on 16 vCPUs (AMD EPYC).", "relaxation of the lowest candidates by B3LYP-D4 in C-PCM water, in PySCF (18 atoms): 237 s on 8 vCPUs (AMD EPYC).", "vibrations by B3LYP-D4 in C-PCM water, in PySCF (18 atoms): 299 s on 16 vCPUs (AMD EPYC).", "relaxation of the lowest candidates by B3LYP-D4 in C-PCM water, in PySCF, 8 runs (2 to 15 atoms): 12 to 165 s each on 4 vCPUs (AMD EPYC, Intel Xeon).", "vibrations by B3LYP-D4 in C-PCM water, in PySCF, 4 runs (2 to 15 atoms): 7 to 311 s each on 4 vCPUs (AMD EPYC).", "search by a learned potential (OrbMol-v2) plus a model of solvation, 2 runs (2 to 7 atoms): 11 to 22 s each on 4 vCPUs (AMD EPYC).", "def2-TZVPD single points in PySCF, in four functionals in SMD water, and in ωB97M-V also in C-PCM and a vacuum, 5 runs (2 to 18 atoms): 11 to 232 s each on 4 vCPUs (AMD EPYC, Intel Xeon)."]}